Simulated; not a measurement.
{"formula": "TiTa2", "space_group": "P4_2/mnm", "property": "electric field gradients and quadrupole couplings", "method": {"name": "r²SCAN", "program": "dft", "known_error": "In our tests on 74 crystals, 83 quadrupole couplings of various elements lay typically 10% from the measured ones, and within 25% four times in five, though small ones can be far off."}, "notes": ["The gradients are for atoms at rest. Vzz is the tensor's principal value of largest size. A coupling is the size of eQVzz/h, for the isotope's tabulated quadrupole moment Q (Stone, IAEA, INDC(NDS)-0833, 2021). A site's number counts its element's sites in the structure's order.", "Spin–orbit coupling is left out, which can move the gradients at and beside Ta. In our tests it moved some heavy elements' by next to nothing, and Bi's in Bi₂Se₃ by over half."], "caution": "Some of these results are doubtful; see the notes after them.", "structure": {"cell": {"a": 10.139, "c": 5.173}, "sites": [["Ti", "2a", 0, 0, 0], ["Ti", "8i", 0.0683, 0.7393, 0], ["Ta", "4f", 0.3954, 0.3954, 0], ["Ta", "8i", 0.1276, 0.4646, 0], ["Ta", "8j", 0.1792, 0.1792, 0.2513]], "relaxed_in": "r²SCAN", "starting_structure": "a calculated one from the Open Quantum Materials Database"}, "values": {"sites": {"Ti1": {"Vzz_1e21_V_per_m2": -2.39, "asymmetry": 0.69, "Vzz_axis": "along c", "isotope": "49Ti", "quadrupole_coupling_size_MHz": 14.3, "highest_NQR_line_MHz": 2.9}, "Ti2": {"Vzz_1e21_V_per_m2": 1.03, "asymmetry": 0.65, "Vzz_axis": "at right angles to c", "isotope": "49Ti", "quadrupole_coupling_size_MHz": 6.18, "highest_NQR_line_MHz": 1.27}, "Ta1": {"Vzz_1e21_V_per_m2": -7.39, "asymmetry": 0.19, "isotope": "181Ta", "quadrupole_coupling_size_MHz": 566, "highest_NQR_line_MHz": 121}, "Ta2": {"Vzz_1e21_V_per_m2": 22.6, "asymmetry": 0.86, "isotope": "181Ta", "quadrupole_coupling_size_MHz": 1733, "highest_NQR_line_MHz": 342}, "Ta3": {"Vzz_1e21_V_per_m2": 41.2, "asymmetry": 0.25, "isotope": "181Ta", "quadrupole_coupling_size_MHz": 3156, "highest_NQR_line_MHz": 672}}}, "ground_state": {"method": "r²SCAN", "program": "dft", "energy_above_hull_meV_per_atom": 49, "magnetic_order": "none"}, "notes_on_the_results": {"notes": ["At Ta1, Ta2 and Ta3, a coarser mesh of k-points may change the gradient by up to a quarter, or by 0.04 × 10²¹ V/m² where it is small.", "Where the asymmetry is near 1, Vzz's sign and axis say little."]}, "run_times": {"this_property": ["r²SCAN single point with electric field gradients, 2 runs (30 atoms): 27 s (108 k-points) and 35 s (180 k-points) on 16 vCPUs (Intel Xeon)."]}}